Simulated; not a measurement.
{"formula": "Ti8BiSb2", "space_group": "C2/m", "property": "relaxed structure and formation energy", "method": {"name": "r²SCAN", "program": "our DFT code", "known_error": "On compounds other than oxides and halides in our tests, it missed measured formation enthalpies by 0.06 eV per atom and volumes by 1.6% on average. Its competing phases and elements may have used any of our builds. Put on one zero, their energies agreed within 0.13 meV per atom in nine of ten, but about one magnetic run in fifty ended in another state."}, "notes": ["A learned potential took the relaxation's first steps, and DFT finished it. No distortion of lower symmetry was looked for, except any that an order of spins or orbitals brings, so the crystal may be unstable against one.", "The values with spin–orbit coupling rest on a further run, with no atom moved and the spins started along c. All the others leave it out. In our tests on six compounds, our DFT code and VASP differed by 0.01 eV per atom on average in the coupling's effect on the formation energy.", "The hull is built from a list of measured and predicted phases of these elements, in the same method. Most of those were relaxed by a learned potential and then loosely by DFT, which in a few left the potential's cell as it was.", "In our tests the cohesive energies of 22 transition metals missed by 0.4 eV per atom on average, and a compound carries its elements' errors in proportion.", "Without spin–orbit coupling, which lowers free atoms of Tl, Pb, Bi and Po, the cohesive energy is too high.", "The states at the Fermi level are averaged over about 0.1 eV.", "A label such as Ti1 counts that element's sites, in the structure's order.", "Our list of phases has no other structure of this formula, so none was compared.", "r²SCAN can give a metal moments that are too large, or that the real one lacks, and can choose the wrong order."], "caution": "Some of these results are doubtful; see the notes after them.", "values": {"formation_energy_eV_per_atom": -0.315, "energy_above_hull_meV_per_atom": 75, "cohesive_energy_eV_per_atom": 4.39, "band_gap_eV": 0.0, "states_at_fermi_level_per_eV_per_atom": 0.55, "unenhanced_sommerfeld_coefficient_mJ_per_K2_per_mol_of_atoms": 1.3, "density_g_per_cm3": 6.68, "volume_Å3_per_atom": 18.89, "magnetic_order": "antiferromagnetic", "kind_of_order_is_decided_in_this_method": true, "net_moment_μB_per_formula_unit": 0.0, "formation_energy_with_spin_orbit_eV_per_atom": -0.303, "band_gap_with_spin_orbit_eV": 0.0, "states_at_fermi_level_with_spin_orbit_per_eV_per_atom": 0.55, "dimensions_of_bonding": 3, "is_polar": false, "nearest_neighbours_Å": {"Ti–Ti": 2.77, "Ti–Sb": 2.82, "Ti–Bi": 2.92}, "neighbours": {"Ti1": "8 Ti at 2.77 to 3.17 Å, 2 Sb at 2.82 Å and 1 Bi at 3.06 Å", "Ti2": "3 Sb (2 at 2.82 and 1 at 2.84 Å), 8 Ti at 2.84 to 3.36 Å and 1 Bi at 3.11 Å", "Ti3": "3 Sb (2 at 2.91 and 1 at 2.98 Å), 7 Ti at 3.00 to 3.36 Å and 2 Bi at 3.05 Å", "Ti4": "9 Ti at 2.77 to 3.26 Å, 1 Sb at 2.87 Å and 2 Bi at 2.92 Å [cuboctahedron]", "Bi": "12 Ti at 2.92 to 3.11 Å [cuboctahedron]", "Sb": "9 Ti at 2.82 to 2.98 Å"}, "shortest_distances_of_other_pairs_Å": {"Sb–Sb": 3.72, "Bi–Bi": 3.82}, "lowest_mixture_of_other_formulas": [{"formula": "Ti3Sb", "space_group": "Pm-3n", "share_of_atoms": 0.727, "formation_energy_eV_per_atom": -0.444, "structure_is_from": "the Materials Project"}, {"formula": "Ti2Bi", "space_group": "I4/mmm", "share_of_atoms": 0.273, "formation_energy_eV_per_atom": -0.248, "structure_is_from": "the Materials Project"}], "energy_above_that_mixture_meV_per_atom": 75}, "structure": {"cell": {"a": 16.258, "b": 3.82, "c": 7.162, "beta": 110.89}, "sites": [["Ti", "4i", 0.0791, 0, 0.4576], ["Ti", "4i", 0.1777, 0, 0.928], ["Ti", "4i", 0.351, 0, 0.7774], ["Ti", "4i", 0.4558, 0, 0.2587], ["Bi", "2a", 0, 0, 0], ["Sb", "4i", 0.2939, 0, 0.3333]], "relaxed_in": "r²SCAN", "before_relaxation": {"source": "a calculated one from the Alexandria database", "space_group": "C2/m", "cell": {"a": 15.961, "b": 3.896, "c": 7.132, "beta": 111.49}, "sites": [["Ti", "4i", 0.0794, 0, 0.4579], ["Ti", "4i", 0.178, 0, 0.9226], ["Ti", "4i", 0.353, 0, 0.7812], ["Ti", "4i", 0.4547, 0, 0.2565], ["Bi", "2a", 0, 0, 0], ["Sb", "4i", 0.2908, 0, 0.3371]]}}, "notes_on_the_results": {"notes": ["The formation energy is relative to ω-Ti (lower in r²SCAN than its usual form), rhombohedral Bi and rhombohedral Sb.", "In its magnetic order, a distortion strains the crystal by up to 0.2% and shifts atoms by up to 0.01 Å, which is averaged out in the structure that is given."]}, "run_times": {"relaxation_and_ground_state": ["The learned potential PET-MAD, first guess at the structure, which DFT may not use (11 atoms): 11 s on 4 vCPUs (AMD EPYC).", "Our DFT code, r²SCAN single point, 2 runs (11 atoms): 11 s (160 k-points, light settings) and 16 s (48 k-points, spin-polarised) on 4 vCPUs (AMD EPYC).", "Our DFT code, r²SCAN single point, 39 runs (spin-polarised): from 9 s (11 atoms, 192 k-points, light settings) to 2.1 min (22 atoms, 96 k-points, light settings) on 16 vCPUs, summing to 23 min.", "Our DFT code, r²SCAN relaxation, 2 runs (spin-polarised): 31 s (11 atoms, 200 k-points, 6 steps) and 2.7 min (22 atoms, 96 k-points, 10 steps) on 16 vCPUs (AMD EPYC).", "Our DFT code, r²SCAN single point with band energies (22 atoms, 240 k-points, bands at 314 k-points, spin-polarised): 4.1 min on 16 vCPUs (Intel Xeon).", "Our DFT code, r²SCAN single point with density of states (22 atoms, 48 k-points, 384-point k-mesh for the density of states, spin-polarised): 52 s on 16 vCPUs (Intel Xeon).", "Our DFT code, r²SCAN+SOC single point with density of states (22 atoms, 48 k-points, 384-point k-mesh for the density of states): 4.4 min on 16 vCPUs (AMD EPYC).", "Together these used 9.6 vCPU-hours."]}}